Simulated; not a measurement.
{"formula": "Sr3Zn3Al2", "space_group": "Cmcm", "property": "Bader charges", "method": {"name": "r²SCAN, with Bader's analysis of the density", "program": "our DFT code", "known_error": "In our tests on over 100 crystals, our DFT code's and VASP's mean charges of an element differed by 0.01 e in the median, and by about 0.3 e at most, in perchlorates, where our DFT code's match a calculation with all the electrons."}, "notes": ["Sites are numbered by element in the order of the structure's list, and are given only where an element's atoms differ by 0.05 e or more.", "A Bader charge is not an oxidation state: in a salt it's usually smaller, and in an alloy it also counts how the atoms share the space.", "Our own script averages the atoms' charges, and gives any maximum of the density on a bond between two like atoms of a non-metal or metalloid to those atoms.", "Electrons between the atoms, as in an electride, count as an atom's unless the density has a maximum there."], "structure": {"cell": {"a": 4.716, "b": 11.301, "c": 15.605}, "sites": [["Sr", "4c", 0, 0.1002, 0.25], ["Sr", "8f", 0, 0.4029, 0.1031], ["Zn", "4c", 0, 0.7952, 0.25], ["Zn", "8f", 0, 0.1185, 0.0378], ["Al", "8f", 0, 0.3001, 0.5976]], "relaxed_in": "r²SCAN", "starting_structure": "a calculated one from the Alexandria database"}, "values": {"mean_charges_e": {"Sr": 1.27, "Zn": -1.13, "Al": -0.21}, "charges_of_unlike_sites_e": {"Zn1": -1.53, "Zn2": -0.92}, "mean_basin_volumes_Å3": {"Sr": 21.7, "Zn": 30.9, "Al": 25.1}}, "ground_state": {"method": "r²SCAN", "program": "our DFT code", "energy_above_hull_meV_per_atom": 19, "magnetic_order": "none"}, "run_times": {"this_property": ["Our DFT code, r²SCAN single point with Bader charges (16 atoms, 288 k-points): 19 s on 16 vCPUs (AMD EPYC)."]}}